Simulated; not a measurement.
{"property": "binding energies and charge levels of a defect pair", "host": "bixbyite In₂O₃", "formula": "In2O3", "space_group": "Ia-3", "defect": "F on a site of O next to F on a site of O", "symbol": "F_O–F_O", "method": "The defects' values and the gaps are calculated by DFT, and not measured. The main ones are the hybrid HSE06's, with PBE0's and r²SCAN's beside them where those were obtained. The program is the DFT code, a plane-wave PAW code, at 420 eV, with one mean-value k-point in each supercell. In every functional the cell is held at r²SCAN's lattice, and the host's sites and the distances between them are r²SCAN's. At each charge r²SCAN relaxed many starts in the small cell (sites, bonds made or broken, spins and random moves), and the best of those in the main cell. HSE06 then relaxed the best few at the charges that might be stable, with further starts where a carrier might settle on one atom. PBE0, whose gap is wider, relaxed HSE06's lowest states again. Charged cells have Kumagai and Oba's correction (Phys. Rev. B 89, 195205), by our own code, with the static permittivity. Band edges are the perfect crystal's in the same functional, a hybrid's from a coarse mesh plus r²SCAN's change to a fine one, and they aren't shifted to the measured gap. As a check of the size, r²SCAN's lowest structures were relaxed again in the large cell. There is no spin–orbit coupling, dispersion term or vibrational energy. Each run's spin is collinear and fixed. Open shells with no net spin were tried only on dangling bonds in a covalent crystal, or where some moments had turned over by themselves. Holes on separate anions were mostly tried only with parallel spins, so their net spin is undecided.", "known_error": "Against 60 measured levels of pairs, most of them in Si and none a deep one in an oxide, this method's HSE06 missed by 0.09 eV on average and by at most 0.42, so close levels or spins may be in the wrong order, and 14 of the 60 came out metastable or at or beyond a band's edge. Against 18 measured binding energies HSE06 missed by 0.21 eV on average and by at most 0.74, nearly always binding too strongly. Other functionals' values weren't checked against measurements. Levels in wide-gap oxides and nitrides are probably less sure, since they move with the share of exact exchange. The large cell moved about 95% of r²SCAN's levels and bindings by 0.09 eV or less, though it tends to move a layered host's further. Searching 61 defects again, with three times the random moves, found a lower state in HSE06 for 5 of them, by 0.2 to 0.5 eV, and at 7 of 183 stable charges.", "definitions": "The two parts are nearest neighbours of their kinds of site, and an interstitial lies beside its partner or on an atom beside it. A binding energy is the separate parts' energy less the pair's, so it's positive where they attract. At a fixed charge the parts share it in the cheapest way that their counted states allow, which may leave a hole (h⁺) or an electron (e⁻) to the crystal. At a given Fermi level each has its own stable charge, and electrons come and go at that level. A neutral defect is the lowest of its neutral state and its charged ones with their carriers given to the crystal, at the band's edge or self-trapped. Each charge has the lowest sites, shape and spin that were found for it, so a level may join states on unlike sites. Levels are thermodynamic. Stable charges, structures and unlabelled values are HSE06's. A level at or just beyond an edge is of a localised state, and may lie inside the real gap, above all where HSE06's is too narrow. Another functional's values are for the same charges, from its own valence band, and may lie outside its own gap. They're left out where no such state was obtained in it, or its lowest isn't counted. A state isn't counted if a carrier has over 30% of its weight spread on the far half of the atoms, so shallow, hydrogen-like levels are missing, and such a donor or acceptor shows as charged across the gap. Nor is one in which the host breaks down at an extreme charge, by joining its anions with more holes than the parts bring or by further atoms leaving their sites, though most that have a milder charge's shape do count, as do most pairs with v_O at +2. Such states weren't searched in full. A state's energy is its cell's less the perfect cell's, with its electrons exchanged at the valence band's top and no reservoir for its atoms. Its nearest atoms are in Å from its middle. An atom's moment is the spin in its share of the cell, which can be a neighbour's dangling bond's. A small v is a vacancy.", "band_gap_eV": {"HSE06": 2.6, "PBE0": 3.3, "r2SCAN": 1.66}, "binding_energies": {"at_fixed_charge": [{"reaction": "F_O(+1) + F_O(+1) → F_O–F_O(+2)", "binding_eV": {"HSE06": -0.34, "PBE0": -0.34, "r2SCAN": -0.34, "r2SCAN_in_the_large_cell": -0.33}}], "by_fermi_level_in_HSE06": [{"fermi_level": "the host's own trapped hole's", "reaction": "F_O(+1) + F_O(+1) → F_O–F_O(+2)", "binding_eV": {"HSE06": -0.34}}, {"fermi_level": "mid-gap", "reaction": "F_O(+1) + F_O(+1) → F_O–F_O(+2)", "binding_eV": {"HSE06": -0.34}}, {"fermi_level": "the conduction band's bottom", "reaction": "F_O(+1) + F_O(+1) → F_O–F_O(+2)", "binding_eV": {"HSE06": -0.34}}], "between_neutral_defects_in_HSE06": {"binding_eV": {"HSE06": -0.34}, "with_their_carriers_in_the_crystal": ["F_O–F_O(+2)", "F_O(+1)"]}, "further_apart_in_r2SCAN": {"charge": 2, "about": "Some pairings beyond nearest neighbours, on the nearest pair's kinds of site, each relaxed once at its spin, with no search. A negative energy means that it's bound more strongly.", "pairings": [{"sites_apart_Å": 4.13, "energy_above_the_nearest_pair_eV": {"r2SCAN": 0.12}}, {"sites_apart_Å": 4.33, "energy_above_the_nearest_pair_eV": {"r2SCAN": 0.04}}, {"sites_apart_Å": 4.33, "energy_above_the_nearest_pair_eV": {"r2SCAN": 0.05}}, {"sites_apart_Å": 4.37, "energy_above_the_nearest_pair_eV": {"r2SCAN": 0.07}}, {"sites_apart_Å": 4.5, "energy_above_the_nearest_pair_eV": {"r2SCAN": -0.03}}, {"sites_apart_Å": 4.54, "energy_above_the_nearest_pair_eV": {"r2SCAN": -0.04}}, {"sites_apart_Å": 4.64, "energy_above_the_nearest_pair_eV": {"r2SCAN": -0.1}}, {"sites_apart_Å": 4.64, "energy_above_the_nearest_pair_eV": {"r2SCAN": -0.09}}]}}, "stable_charges_in_HSE06": [2], "charge_transition_levels": [], "parts_alone": {"F_O": {"stable_charges_in_HSE06": [1], "charge_transition_levels": []}}, "states": [{"method": "HSE06", "charge": 2, "stable_for_fermi_levels_eV": [0.0, 2.6], "net_spin_μB": 0, "structure": "One F lies on a 4-fold site of O, with 4 In at 2.24 to 2.45 Å and 5 O at 2.72 to 2.86 Å. One F lies on a 4-fold site of O, with 4 In at 2.25 to 2.42 Å and 5 O at 2.77 to 2.83 Å. Those two atoms are 3.15 Å apart.", "energy_eV": {"HSE06": -488.154}, "of_which_Kumagai_Oba_correction_eV": 0.561, "nearest_atoms": ["F 1.15 -0.09 -1.07", "F -1.15 0.09 1.07", "In 0.24 -1.23 -2.77", "In -2.30 -1.60 0.15", "In 0.38 1.57 0.29", "In 2.94 -0.88 0.30", "In -1.96 1.49 2.88", "In 0.36 -1.20 2.45", "In 2.55 1.43 -2.39", "O 1.60 0.39 1.57", "O -1.05 -2.62 1.60", "O -0.70 2.78 1.62", "O 1.71 0.02 -3.79", "O -0.70 -0.01 3.83", "O 3.92 0.37 -1.18", "O -0.66 -2.25 -1.15", "O -3.33 0.00 -0.73", "O 1.77 2.68 -0.80"], "next_state_found": {"method": "HSE06", "higher_by_eV": {"HSE06": 0.03}, "net_spin_μB": 0, "structure": "One F lies on a 4-fold site of O, with 4 In at 2.24 to 2.44 Å and 5 O at 2.76 to 2.82 Å. One F lies on a 4-fold site of O, with 4 In at 2.20 to 2.42 Å and 5 O at 2.73 to 2.83 Å. Those two atoms are 3.57 Å apart."}}], "search": {"charges_tried": [0, 1, 2], "r2SCAN_relaxations_in_the_small_cell": 151, "r2SCAN_relaxations_in_the_main_cell": 7, "HSE06_relaxations": 3}, "host_crystal": {"lattice": "relaxed in r²SCAN", "primitive_cell_Å": ["5.0785 5.0785 5.0785", "5.0785 -5.0785 -5.0785", "-5.0785 5.0785 -5.0785"], "atoms_Å": ["In 0.0000 0.0000 0.0000", "In 0.0000 5.0785 0.0000", "In 0.0000 0.0000 -5.0785", "In 5.0785 0.0000 0.0000", "In -2.1945 5.0785 -2.5393", "In 7.2731 0.0000 -2.5393", "In 2.1945 0.0000 -2.5393", "In 2.8840 5.0785 -2.5393", "In 2.5393 2.8840 0.0000", "In 2.5393 2.1945 -5.0785", "In 7.6178 2.1945 0.0000", "In -2.5393 2.8840 -5.0785", "In 0.0000 2.5393 -7.2731", "In 5.0785 2.5393 2.1945", "In 5.0785 2.5393 -2.8840", "In 0.0000 2.5393 -2.1945", "O 0.9685 1.4232 -3.7361", "O 4.1100 3.6553 -1.3424", "O -0.9685 3.6553 -3.7361", "O 6.0471 1.4232 -1.3424", "O 0.9685 8.7339 -1.3424", "O 4.1100 -3.6553 -3.7361", "O -0.9685 6.5017 -1.3424", "O 6.0471 -1.4232 -3.7361", "O 1.3424 6.0471 -3.6553", "O 3.7361 -0.9685 -1.4232", "O 1.3424 4.1100 -1.4232", "O 3.7361 0.9685 -3.6553", "O 3.7361 6.0471 3.6553", "O 1.3424 -0.9685 -8.7339", "O 3.7361 4.1100 1.4232", "O 1.3424 0.9685 -6.5017", "O 1.4232 6.4210 0.9685", "O 3.6553 -1.3424 -6.0471", "O 3.6553 6.4210 -0.9685", "O 1.4232 -1.3424 -4.1100", "O 3.6553 3.7361 -4.1100", "O 1.4232 1.3424 -0.9685", "O 1.4232 3.7361 -6.0471", "O 3.6553 1.3424 0.9685"], "static_permittivity_in_r2SCAN_xx_yy_zz": [10.5, 10.5, 10.5], "supercells": {"small": {"atoms": 80, "nearest_image_Å": 10.2}, "main": {"atoms": 160, "nearest_image_Å": 14.4, "matrix": [[-1, 1, 0], [-1, -1, -2], [-1, -2, -1]], "k_point": [-0.02, 0.52, -0.25]}, "large": {"atoms": 320, "nearest_image_Å": 17.6}}}, "notes_on_the_results": {"notes_with_values_in_HSE06_unless_they_name_another_method": ["In HSE06 the host traps a hole by itself, 0.11 eV from the band's edge, so a further one that a defect holds no more than 0.05 eV deeper isn't counted."]}, "run_times": ["search of many r²SCAN relaxations, four at a time, in the small cell, 5 runs (80 atoms): 469 to 1,254 s each on 16 vCPUs (AMD EPYC).", "r²SCAN relaxation, in the main cell, 16 runs: 64 to 193 s each on 8 vCPUs (AMD EPYC, Intel Xeon).", "HSE06 band edges, in the primitive cell (40 atoms): 15 s on 32 vCPUs (AMD EPYC).", "r²SCAN band edges, in the primitive cell, 2 runs (40 atoms): 7 to 12 s each on 32 vCPUs (AMD EPYC).", "HSE06 relaxation, in the main cell, 4 runs: 6 to 7 s each on one H100.", "r²SCAN relaxation, in the large cell: 54 s on 32 vCPUs (AMD EPYC).", "r²SCAN relaxation, in the large cell: 6 s on one H100.", "PBE0 relaxation, in the main cell, 2 runs: 7 s each on one H100.", "PBE0 band edges, in the primitive cell (40 atoms): 12 s on 32 vCPUs (AMD EPYC)."]}